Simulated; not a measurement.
{"property": "core-level binding energies and their shifts (XPS)", "surface": "Si(100)-(2×1), with one OH and one H on each dimer, and every OH on the same side of the row", "species": "CH2 (methylene), after a reaction on the surface. Its C is bonded to 2 Si of the surface. It has gone into one of the slab's bonds. Within the slab 1 Si–Si bond opened.", "structure_from": "r²SCAN+rVV10 in our DFT code relaxed it, after a search with a learned potential. That search was for the whole adsorbate and met this product on the way, so other products may lie lower, and the barrier to it wasn't calculated. In that functional it lies at -4.87 eV from the clean slab and the free adsorbate.", "series": ["Core levels of the products of the adsorption of CHx on Si(100)-(2×1), with one OH and one H on each dimer, and every OH on the same side of the row, changing the number of H", "Core levels of the products of the adsorption of CH2 on Si(100), changing how the surface is ended"], "slab": "The slab was cut from the bulk crystal, with 7 atomic layers and an H-capped back. The lowest 2 layers and their H are held. The best arrangements from annealing with the learned potential PET-MAD-S were at most 0.01 eV lower in DFT. Here its cell has 56 Si, 26 H, 4 O and C in all, on 1.18 nm², which makes 0.85 of the added species per nm². The clean face is metastable, as a rearranged form of a slab of 84 atoms lies about 0.8 eV lower in r²SCAN+rVV10.", "definition": "A binding energy is the energy that takes one electron out of that atom's core shell, with the other electrons relaxed and the nuclei held, as in the main line of an X-ray photoelectron spectrum (XPS). It counts from the clean face's vacuum level, with the substrate's own lines held where they are on the clean face, as spectra are aligned in practice. A measured spectrum counts from the sample's Fermi level, and so lies several eV lower, so it's the distances between the lines here, the substrate's included, that compare with one. A shift is this line less the other, so that a positive one is a higher binding energy. Its initial-state part is the change in the depth of the shell's Kohn–Sham level without a hole, and its final-state part is the rest, which is negative where the hole is better screened. Satellites, multiplets and vibrations are left out.", "method": "Plane-wave PAW DFT in VASP 6.6.1, in r²SCAN, HSE06 and PBEsol, all on that one structure, with a cutoff of 450 eV, real-space projectors, Gaussian smearing of 0.05 eV, a shifted 2×2 mesh, and the Coulomb kernel cut off across the vacuum. The PAW files are Si_GW, H, O and C. Each energy is the difference of two self-consistent total energies, with and without the hole (ΔSCF). The hole is spherical and has no spin, and the rest of the core is frozen. The runs have no spin. The electron leaves the slab. Our own classical correction turns the thin slab, with a hole in every cell, into a thick solid with one hole. It treats the hole as a charge in a layered dielectric (after Komsa and Pasquarello, Phys. Rev. Lett. 110, 095505, 2013), whose permittivity is the slab's own answer to a field in r²SCAN. With a hole the bands' fillings are held, with few or no empty bands, so VASP's warnings of too few bands and of their order are expected. The energy is minimised until a step gains under 3 meV, or for at most 16 steps (twice, if those still gain over 30), in PBEsol from the ground state's orbitals, and then in each other functional from the last one's. That aims at the state which grows out of the ground state, though where the hole pulls an empty level down, electrons can drift into it. HSE06 took one point of that mesh, plus r²SCAN's change from there to the whole mesh. Charges are Bader's, from critic2, and count the hole's own. They're only a rough guide to a shift, since a hole makes its atom's basin swell, and the border between two atoms of one element moves easily. So a species' gain of Bader electrons overstates what the hole draws from the slab, most of all where its atom is bonded to the surface. A bond here is a distance within about 0.4 Å of the sum of two covalent radii.", "scale": "The calculation gives only differences, so each functional is made to match one measured line of each element, which no shift depends on: C 1s at 290.84 eV in CH4 gas (as given by Wang and Chong, 2025); Si 2p3/2 at 107.1 eV in SiH4 gas (our estimate from the 107.3 eV that Ozaki et al., 2016 give for Si 2p, which we take for the doublet's centre).", "known_errors": "Our lab check was on bare and ended faces of Si, Ge, diamond and SiC, small organic molecules on Si and Ge, and bare III–V faces. r²SCAN missed 31 measured shifts between two lines of one element in one sample by 0.12 eV on average, or 25% of their mean size (HSE06 by 0.12 eV and PBEsol by 0.14 eV), and by 0.6 at most, and had the right sign in 24 of the 25 of 0.2 eV or more. It missed 6 distances between lines of unlike elements by 0.17 eV on average, or 0.06% (HSE06 by 0.16 eV and PBEsol by 0.24 eV), and by 0.3 at most. In a change of those from one species or surface to another it missed by 0.23 eV, or 25% of the changes' mean size. That met our own marks. On the molecules by which we chose the PAW files, r²SCAN's shifts differed on average from those of all-electron PySCF, whose whole core relaxes, by 0.05 eV for C (1%; 10 molecules; 0.03 eV in the final-state part alone) and 0.18 eV for Si (7%; 6 molecules; 0.11 eV in the final-state part alone). In tests on a few insulators and semiconductors, a line moved by 0.03 eV on average and 0.16 at most with the holes twice as far apart, at the same coverage (21 holes, in PBEsol); by 0.03 eV on average and 0.10 at most with a thicker slab (9 holes, in PBEsol); by 0.01 eV on average and 0.08 at most with a finer k-mesh (15 holes, in PBEsol); by 0.03 eV on average and 0.13 at most with a cutoff of 600 eV and exact projectors (9 holes, in r²SCAN). No shift of a surface species from a free molecule was checked against measurements, and such a one also has the error of the face's vacuum level. The lines are for this coverage, and include the field of the species in the other cells. In three PBEsol tests outside metals, a quarter of the coverage moved a line by 0.14 to 0.37 eV, or 14 to 27% of the species' change to the vacuum level. A line also depends on its structure: bonds 0.02 Å shorter moved one molecule's Hf 4f by 0.22 eV.", "substrate": {"about": "Its own lines are of a hole on one atom near the clean slab's middle, which is only 6 Å under its outermost atoms, moved by their initial-state shifts to the mean of that element's atoms there.", "binding_energy_eV": {"Si 2p3/2": {"r²SCAN": 103.57, "HSE06": 103.68, "PBEsol": 103.71}}, "standard_deviation_of_those_atoms'_levels_in_r²SCAN_eV": {"Si": 0.15}, "electronic_permittivity_in_the_slab's_middle_in_r²SCAN": 11.2, "change_of_the_vacuum_level_from_the_clean_face's_in_r²SCAN_eV": -0.07}, "lines": [{"line": "C 1s", "atom": "C1", "which_is": "C in CH2, bonded to 2 H, and to 2 Si of the surface", "atoms_like_it_with_itself": 1, "bond_lengths_ang": {"H": [1.1, 1.1], "surface Si": [1.88, 1.89]}, "height_over_the_clean_face's_outermost_heavy_atom_ang": -0.5, "binding_energy_eV": {"r²SCAN": 288.07, "HSE06": 288.13, "PBEsol": 288.15}, "shifts": [{"from": "free CH4's C bonded to 4 H", "eV": {"r²SCAN": -2.77, "HSE06": -2.71, "PBEsol": -2.69}, "initial-state_part_in_r²SCAN_eV": 0.56, "final-state_part_in_r²SCAN_eV": -3.33}], "in_r²SCAN": {"bader_charge_without_and_with_the_hole_e": [-1.27, -1.66], "species'_gain_of_bader_electrons_with_the_hole": 0.44, "correction_for_the_hole's_images_already_included_eV": 2.49}}, {"line": "Si 2p3/2", "atom": "Si2", "which_is": "surface Si bonded to H and 2 Si, and to C of the species", "atoms_like_it_with_itself": 1, "bond_lengths_ang": {"H": [1.5], "Si": [2.35, 2.35], "species C": [1.89]}, "height_over_the_clean_face's_outermost_heavy_atom_ang": -1.4, "binding_energy_eV": {"r²SCAN": 104.1, "HSE06": 104.17, "PBEsol": 104.15}, "shifts": [{"from": "the substrate's own line", "eV": {"r²SCAN": 0.53, "HSE06": 0.49, "PBEsol": 0.44}, "initial-state_part_in_r²SCAN_eV": 0.02, "final-state_part_in_r²SCAN_eV": 0.51}], "in_r²SCAN": {"bader_charge_without_and_with_the_hole_e": [1.44, 0.05], "correction_for_the_hole's_images_already_included_eV": 2.36}}, {"line": "Si 2p3/2", "atom": "Si3", "which_is": "surface Si bonded to O and 2 Si, and to C of the species", "atoms_like_it_with_itself": 1, "bond_lengths_ang": {"O": [1.67], "Si": [2.35, 2.36], "species C": [1.88]}, "height_over_the_clean_face's_outermost_heavy_atom_ang": -1.4, "binding_energy_eV": {"r²SCAN": 104.72, "HSE06": 104.8, "PBEsol": 104.73}, "shifts": [{"from": "the substrate's own line", "eV": {"r²SCAN": 1.15, "HSE06": 1.12, "PBEsol": 1.02}, "initial-state_part_in_r²SCAN_eV": 0.53, "final-state_part_in_r²SCAN_eV": 0.62}], "in_r²SCAN": {"bader_charge_without_and_with_the_hole_e": [1.59, 0.48], "correction_for_the_hole's_images_already_included_eV": 2.36}}], "agreement_of_the_functionals": {"shifts_whose_sign_they_agree_on": 3, "shifts_whose_sign_they_disagree_on": 0, "their_mean_span": "0.10 eV, or 7% of the shifts' mean size"}, "clean_face's_top_atoms'_binding_energies_in_r²SCAN_eV": ["Si bonded to O and 3 Si, 1.5 Å deep: 104.55", "Si bonded to H and 3 Si, 1.5 Å deep: 103.77", "Si bonded to 4 Si, 2.8 Å deep: 103.48"], "structure": {"about": "In Å, with z along the outward normal. The atoms with lines are numbered, and the rest of the species and the slab's nearest atoms follow.", "cell_ang": [[10.872, 0.0, 0.0], [0.0, 10.872, 0.0], [0.0, 0.0, 21.0]], "atoms": ["C1 0.00 0.00 0.00", "Si2 1.17 -1.17 -0.93", "Si3 -1.17 1.14 -0.93", "H -0.62 -0.62 0.67", "H 0.62 0.63 0.65", "H 1.95 -1.95 0.07", "O -2.16 1.92 0.16", "H -1.77 2.65 0.66", "Si 2.67 0.05 -2.27", "Si -0.05 -2.67 -2.26", "Si -2.67 -0.07 -2.28", "Si 0.05 2.66 -2.26", "H -3.82 -0.58 0.80", "H 3.93 1.50 0.35", "O 1.35 4.00 0.48", "H -1.51 -3.93 0.35", "O -4.06 -1.46 0.50"]}, "run_times": ["the ground state of a slab in VASP, in PBEsol and then r²SCAN, with its answer to a field (87 atoms): 512 s on 16 vCPUs (AMD EPYC).", "the ground state of a slab in VASP, in PBEsol and then r²SCAN and then HSE06 (87 atoms): 401 s on 16 vCPUs (AMD EPYC).", "a core hole of a slab in VASP, in PBEsol and then r²SCAN, 3 runs (87 atoms): 257 to 271 s each on 16 vCPUs (AMD EPYC).", "a core hole of a slab in VASP, in PBEsol and then r²SCAN and then HSE06, 3 runs (87 atoms): 280 to 497 s each on 16 vCPUs (AMD EPYC, Intel Xeon)."]}